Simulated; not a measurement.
{"formula": "AgIrF6", "space_group": "R-3", "property": "electric field gradients and quadrupole couplings", "method": {"name": "r²SCAN", "program": "dft", "known_error": "These runs use the DFT code's usual PAW data, as the ground state did."}, "notes": ["The gradients are for atoms at rest. Vzz is the tensor's principal value of largest size. A coupling is the size of eQVzz/h, for the isotope's tabulated quadrupole moment Q (Stone, IAEA, INDC(NDS)-0833, 2021).", "Spin–orbit coupling is left out, which can move the gradients at and beside Ir. In our tests it moved some heavy elements' by next to nothing, and Bi's in Bi₂Se₃ by over half.", "The gradient at Ir depends on how its open d shell is filled, which spin–orbit coupling, left out here, can change. In our tests on four salts of Fe with nearly degenerate d orbitals, the splittings were mostly 1.6 to 3 times too large.", "The remaining notes are on the crystal's structure and ground state.", "The ground state's two gaps alone don't show whether spin–orbit coupling has inverted the bands.", "The magnetic orders were compared without spin–orbit coupling, which is strong on Ir, and can change which is lowest.", "r²SCAN can choose the wrong magnetic order, or give one to a crystal that really has none."], "caution": "The crystal's structure or ground state is in some doubt; see the notes after the results.", "structure": {"cell": {"a": 5.176, "c": 15.009}, "sites": [["Ag", "3a", 0, 0, 0], ["Ir", "3b", 0, 0, 0.5], ["F", "18f", 0.0232, 0.3099, 0.4263]], "relaxed_in": "r²SCAN", "starting_structure": "a calculated one, made by putting other elements into a structure from the Materials Project or the Crystallography Open Database and relaxing it with the learned potential PET-OMat"}, "values": {"sites": {"Ag": {"Vzz_1e21_V_per_m2": 2.41, "asymmetry": 0.7}, "Ir": {"Vzz_1e21_V_per_m2": 36.0, "asymmetry": 0.15, "Vzz_axis": "at 16° to its shortest bond (to F)", "isotope": "191Ir", "quadrupole_coupling_size_MHz": 711, "highest_NQR_line_MHz": 357}, "F": {"Vzz_1e21_V_per_m2": 18.0, "asymmetry": 0.43}}}, "ground_state": {"method": "r²SCAN", "program": "dft", "energy_above_hull_meV_per_atom": 0, "magnetic_order": "antiferromagnetic", "kind_of_order_is_decided_in_this_method": false}, "notes_on_the_results": {"notes": ["By Löwdin's projections in the DFT code, Ir's d orbitals hold 6.46 electrons, and dxy + dx²−y² − (dxz + dyz)/2 − dz² is +0.51, with z along the axis of Vzz. These counts move charge from anions to cations, so they compare only between sites with like neighbours, and to about 0.03 electron. A positive imbalance makes Vzz more positive, but uneven p orbitals, which aren't counted, often outweigh it.", "The gradient at Ir is less sure than the known error says.", "The gradients are those of the magnetic state, whose order, uneven filling of the orbitals or slight distortion can give a site a gradient or an asymmetry that the structure's symmetry forbids. Where it makes a site's atoms differ, the largest is given. Vzz runs from +15.7 to +18.0 at F. An NQR line leaves out the hyperfine field of that order, which would split it.", "The remaining notes are on the crystal's structure and ground state.", "In its magnetic order, a distortion strains the crystal by up to 1.6% and shifts atoms by up to 0.04 Å, which is averaged out in the structure that is given.", "Without a U, the gap in r²SCAN of a compound with moments on an open d shell can be several times too narrow."]}, "run_times": {"this_property": ["r²SCAN single point with electric field gradients (16 atoms, 400 k-points, spin-polarised): 71 s on 16 vCPUs (Intel Xeon).", "r²SCAN single point (16 atoms, 400 k-points, spin-polarised): 84 s on 16 vCPUs (AMD EPYC).", "Together these used 41 vCPU-minutes."]}}